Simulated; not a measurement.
{"formula": "AgGaO2", "space_group": "Pna2_1", "property": "vacancy", "of": {"defect": "Ag vacancy", "charge": 0}, "method": {"name": "r²SCAN supercell, relaxed in a fixed cell", "program": "dft", "known_error": "In 25 pure metals the vacancy's energy was 0.3 eV from the measured one on average and up to 1.1 eV off, and five vacancies other than O's in compounds with a gap were 0.2 to 1.1 eV too low; no alloy or metallic compound was checked, and of magnetic compounds only two oxides, whose O vacancies were 0.3 and 0.9 eV too high."}, "notes": ["It is in a supercell of 64 atoms that repeats every 10.6 Å.", "In the compound the chemical potential of Ag is at most its element's, and wherever it is lower, the vacancy costs less by as much.", "Only the neutral defect was calculated, though in a crystal with a gap a charged one may cost less.", "The remaining notes are on the crystal's structure and ground state.", "A real form can lie above another if it is made at high pressure or temperature. DFT can also misrank two forms, as r²SCAN puts rutile above anatase, and hcp Co above bcc.", "r²SCAN puts Cu's and Ag's filled d levels too high, so such a compound's gap is typically 0.8 to 1.5 eV too narrow, and can close."], "caution": "The crystal's structure or ground state is in some doubt; see the notes after the results.", "structure": {"cell": {"a": 5.531, "b": 7.161, "c": 5.504}, "sites": [["Ag", "4a", 0.0479, 0.1292, 0], ["Ga", "4a", 0.0624, 0.6243, 0.0035], ["O", "4a", 0.0395, 0.5814, 0.3327], ["O", "4a", 0.1173, 0.1669, 0.4267]], "relaxed_in": "r²SCAN", "starting_structure": "a measured one from the Crystallography Open Database"}, "values": {"formation_energy_with_its_atom_put_in_its_element_eV": 1.28, "the_same_with_no_atom_moved_eV": 1.52, "element_as": "fcc Ag (space group Fm-3m)", "change_of_net_moment_muB": 1.0}, "ground_state": {"method": "r²SCAN", "program": "dft", "energy_above_hull_meV_per_atom": 89, "magnetic_order": "none"}, "notes_on_the_results": {"notes": ["Relaxing moves the nearest atoms: 4 O by between 0.01 Å inwards and 0.15 Å outwards.", "The crystal's gap in r²SCAN is 0.72 eV, and the vacancy leaves 1.0 empty states about 0.1 eV above the valence band.", "A learned potential (PET-OMat) gave DFT its first guess, and found no other low minimum by pushing the atoms around this vacancy.", "The remaining notes are on the crystal's structure and ground state.", "The crystal lies 89 meV per atom above another structure of this formula, one from the Materials Project in space group P6_3/mmc."]}, "run_times": {"this_property": ["The learned potential PET-OMat, relaxations of a supercell with a vacancy (63 atoms, 1 defect position): 1.9 min on 16 vCPUs (AMD EPYC).", "r²SCAN relaxation in a fixed cell, 3 runs (16 k-points, 5 steps): from 58 s (64 atoms) to 2.5 min (63 atoms, spin-polarised) on 16 vCPUs (AMD EPYC), summing to 4.6 min.", "r²SCAN single point, 4 runs (63 atoms, spin-polarised): from 87 s (16 k-points) to 4.3 min (48 k-points) on 16 vCPUs (AMD EPYC), summing to 10 min.", "r²SCAN single point, 2 runs (16 atoms): 14 s (64 k-points) and 26 s (192 k-points) on 4 vCPUs (AMD EPYC).", "Together these used 4.4 vCPU-hours.", "Its runs, timed or not, include those on the perfect crystal, but not any shared ones behind its element's energy."]}}